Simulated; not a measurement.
{"step": "CH3N(CH3)CHCH* → N(CH3)2* + C2H2*", "face": "NiAl(100)", "about": "Part of a network of reactions for the thermal atomic layer deposition of NiAl on itself. The slab was cut from the crystal at rev-vdW-DF2's lattice (a = 2.881 Å), and is 8.6 Å thick, with its lowest 57% of atoms held and Al outermost. In rev-vdW-DF2 its surface energy is 26% above that of the lowest face that was tried, (110), at chemical potentials midway between those of the film's equilibria with its two neighbouring solids. In rev-vdW-DF2's tests of this slab with Cl, CO and an adatom, a finer k-mesh than the energies' moved an energy of adsorption by up to 0.02 eV (1.4%), a wider cell (where the site was the same) by 0.007 eV (0.4%), and more held layers by 0.03 eV (1.9%), where the percentages are of those energies' mean size.", "method": "Plane-wave PAW DFT in our DFT code. rev-vdW-DF2 made the structures and vibrations, from starts that learned potentials proposed, and r²SCAN+rVV10, optB88-vdW and RPBE are single points on those structures. optB88-vdW is close kin to rev-vdW-DF2, so their agreement shows little, and RPBE has no dispersion, so it binds large fragments too weakly. A star marks what is adsorbed. Each fragment is alone in its cell on a clean face, where a film that grows is crowded and rough. Energies are electronic, with no zero-point energy unless they say so. The slab is Al48Ni36, with its lowest 48 atoms held, in a cell of 1.00 nm² by 25 Å, with a dipole correction. Its k-mesh is 2×2 shifted for structures and 3×3 shifted for energies, which are extrapolated from a Gaussian smearing of 0.2 eV. Each energy had a search for lower electronic states. rev-vdW-DF2's also tested for a magnet, and the other methods have spin only where it found one. Wavenumbers are with the slab held still, so by the reduced mass the stretch of a bond to one of its atoms is too low, by up to about half where that atom is much the lighter. Reactants and products are each at their lowest found, and apart, from runs that aren't among those timed here. Atoms count as bonded within 1.22 times the sum of their covalent radii plus 0.1 Å, and hollows of different stacking aren't told apart.", "search": "The learned potential PET-MAD began 18 scans and 40 guesses with the bonds half made, and refined the lowest, which it also tried at 24 other places. Another learned potential climbed from 32 copies of the lowest tops. DFT tried 1 of the lowest paths, and a lower one may exist. Moves between sites and conformers are taken to be faster than the step. One calculator jumped between all these structures, which is the likely cause of any warning on its trajectory's energy.", "known_errors": ["Against 15 barriers of small molecules on Ru, Rh, Ir and NiAl, derived from measurements (three are those of functionals that match molecular beams, one of them RPBE), the mean absolute error was 0.41 eV (46% of the mean size) in rev-vdW-DF2, 0.50 (55%) in r²SCAN+rVV10, 0.35 (39%) in optB88-vdW and 0.16 (18%) in RPBE. On average rev-vdW-DF2 put the 7 from the gas 0.56 eV (77%) too low, the 5 splittings on the surface 0.29 eV (31%) too low and the 3 recombinations 0.28 eV (22%) too high. In rev-vdW-DF2, 29 differences between them of over 0.2 eV (0.87 on average) were 58% off, and 86% had the right sign. So rev-vdW-DF2 missed our pass mark (0.2 eV and 25%, with differences under 50% off and 85% right in sign). RPBE met it. Trends between faces are barely tested. No measured case had a halogen, a precursor or a large ligand, or was on Mo or a silicide.", "A random 162 steps were searched again on PET-MAD alone, about three times as hard and from another seed. In rev-vdW-DF2 its top was over 0.1 eV lower (about 14% of a typical barrier) in 24, and that much higher in 11. Only 10 of the lower ones were converged saddles that lead to the products, and those were at most 0.5 eV lower.", "As a test of the program alone, VASP made r²SCAN+rVV10 single points on the same structures for 1099 steps of smaller fragments without spin. Its barriers differed from our DFT code's by a mean 0.004 eV (0.6% of their mean size), and by at most 0.03."], "outcome": "The top is a saddle that was converged on DFT's forces, with a negative curvature along its mode. DFT relaxations from its two sides gave the structures before and after it. Those could stop at 0.05 eV/Å, so either may be a shelf and no true minimum.", "top_above_the_reactants_eV": {"rev-vdW-DF2": 0.6, "r²SCAN+rVV10": 0.63, "optB88-vdW": 0.51, "RPBE": 0.46, "range": "0.17 eV, 31% of their mean size (0.12 eV without RPBE)"}, "reaction_energy_eV": {"rev-vdW-DF2": -0.45, "r²SCAN+rVV10": -0.4, "optB88-vdW": -0.54, "RPBE": -0.6, "range": "0.20 eV, 40% of their mean size (0.14 eV without RPBE)", "signs": "agree"}, "rates": {"about": "By transition-state theory, at kT/h over the highest in free energy of the top and the two sides, with no tunnelling, diffusion or count of equivalent paths. Where two fragments meet, a constant is per site, and is to be multiplied by both coverages. The adsorbate's atoms vibrate harmonically on a rigid slab, with imaginary modes and those under 50 cm⁻¹ raised to that, which understates the entropy of what is loosely bound.", "°C": [200, 300, 400], "forward": {"rev-vdW-DF2_zero_point_change_to_the_top_eV": -0.13, "rev-vdW-DF2_prefactor_over_the_top_at_300_°C_per_s": "1.9e+14", "log10_rate_constant_per_s": {"rev-vdW-DF2": [9.1, 10.1, 10.8], "r²SCAN+rVV10": [8.8, 9.9, 10.6], "optB88-vdW": [10.1, 10.9, 11.5], "RPBE": [10.6, 11.3, 11.9], "range": [1.8, 1.4, 1.3], "range_without_RPBE": [1.3, 1.0, 0.9]}}, "backward": {"rev-vdW-DF2_zero_point_change_to_the_top_eV": -0.02, "rev-vdW-DF2_prefactor_over_the_top_at_300_°C_per_s": "4.0e+13", "log10_rate_constant_per_s": {"rev-vdW-DF2": [2.5, 4.5, 5.9], "r²SCAN+rVV10": [2.8, 4.8, 6.1], "optB88-vdW": [2.6, 4.6, 5.9], "RPBE": [2.5, 4.5, 5.8], "range": [0.3, 0.3, 0.3], "range_without_RPBE": [0.3, 0.3, 0.2]}}}, "in_rev-vdW-DF2": {"apart": {"CH3N(CH3)CHCH*": "C to 2 Al; C to 1 Al; N to 1 Al", "N(CH3)2*": "N to 2 Al", "C2H2*": "C to 2 Al (×2)"}, "along_the_path": {"before": {"eV_against_the_top_on_the_structures_mesh": -0.6, "parting_C3–N5_Å": 1.55, "bonded": "C to 2 Al; C to 1 Al; N to 1 Al"}, "top": {"eV_against_the_top_on_the_structures_mesh": 0.0, "parting_C3–N5_Å": 2.62, "bonded": "C to 2 Al (×2); N to 1 Al"}, "after": {"eV_against_the_top_on_the_structures_mesh": -0.57, "parting_C3–N5_Å": 4.07, "bonded": "C to 2 Al (×2); N to 2 Al"}}, "at_the_top": {"bonds_to_the_slab_Å": {"C1–Al(s)": [2.08, 2.09], "C3–Al(s)": [2.05, 2.5], "N5–Al(s)": [1.87]}, "own_bonds_Å": {"C1–C3": 1.41, "N5–C6": 1.45, "N5–C10": 1.45}, "bader_charge_e": -2.45, "bader_charges_e": {"C1": -1.06, "C3": -0.68, "N5": -1.32, "C6": 0.34, "C10": 0.34}, "work_function_eV": {"clean": 4.22, "with_it": 3.83}, "largest_move_of_a_slab_atom_Å": 0.22, "wavenumbers_cm-1": "148i 63 94 109 127 190 242 262 271 281 345 421 502 521 677 926 941 1028 1036 1061 1103 1142 1203 1216 1227 1380 1401 1407 1416 1430 1448 2833 2838 2875 2887 2920 2932 2950 2968", "structure_Å": "C1 0.00 0.00 1.57; H2 0.45 -0.41 2.49; C3 -0.70 1.21 1.69; H4 -0.72 1.67 2.69; N5 -3.09 0.17 2.06; C6 -2.74 -0.97 2.90; H7 -3.63 -1.55 3.20; H8 -2.07 -1.66 2.37; H9 -2.23 -0.64 3.82; C10 -3.81 1.15 2.84; H11 -3.26 1.42 3.76; H12 -4.81 0.79 3.16; H13 -3.97 2.08 2.26; Al(s) -0.44 -1.37 0.05; Al(s) 1.08 0.80 -0.02; Al(s) -1.29 2.32 0.07; Al(s) -3.02 0.09 0.19"}}, "run_times": ["a search for a fragment's poses with the learned potential PET-MAD (97 atoms): 563 s on 16 vCPUs (AMD EPYC).", "a search for a step's saddles with the learned potential PET-MAD (97 atoms): 755 s on 16 vCPUs (AMD EPYC).", "rev-vdW-DF2 search for a saddle and its ends in our DFT code, with the learned potential PET-MAD choosing the steps (97 atoms): 652 s on 16 vCPUs (Intel Xeon).", "rev-vdW-DF2 relaxation of a slab in our DFT code (84 atoms): 53 s on 16 vCPUs (Intel Xeon).", "rev-vdW-DF2 single point on a slab in our DFT code, with a search for lower electronic states, 3 runs (84 to 97 atoms): 25 to 721 s each on 16 vCPUs (AMD EPYC, Intel Xeon).", "r²SCAN+rVV10 single point on a slab in our DFT code, with a search for lower electronic states, 2 runs (84 to 97 atoms): 158 to 214 s each on 16 vCPUs (AMD EPYC, Intel Xeon).", "optB88-vdW single point on a slab in our DFT code, with a search for lower electronic states, 2 runs (84 to 97 atoms): 37 to 54 s each on 16 vCPUs (AMD EPYC).", "RPBE single point on a slab in our DFT code, with a search for lower electronic states, 2 runs (84 to 97 atoms): 58 to 102 s each on 16 vCPUs (Intel Xeon).", "searches for saddles and their ends with a learned potential, and not DFT (97 atoms): 11 s on one shared H100.", "rev-vdW-DF2 force constants of an adsorbate by finite differences in our DFT code, 3 runs (97 atoms): 280 to 525 s each on 16 vCPUs (AMD EPYC)."]}